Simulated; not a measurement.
{"formula": "Li2BaGeTeS3", "space_group": "Cm", "property": "refractive index and optical absorption", "method": {"name": "r²SCAN+rVV10 by independent particles, moved to HSE06's gap, without excitons, local fields, phonons or spin–orbit coupling", "program": "dft", "known_error": "In our tests on 54 crystals with direct gaps over 1.2 eV, it missed the refractive index measured below the gap by 3% on average, while Abbe numbers were about a quarter too high, and absorption near the edge was often only half the measured."}, "notes": ["If p, d or f levels of Te form a band edge, spin–orbit coupling mixes them, which can brighten a weak or forbidden transition, though not one that parity forbids, and can shrink the spread between polarisations.", "The onsets share the error of HSE06's gap. In our tests on 150 semiconductors to which it gave 1 to 4 eV, HSE06 missed the measured gap by 0.3 eV on average, and was up to about 1 eV too narrow in ionic ones.", "Coordinates of k are in the reciprocal axes of the conventional cell.", "The remaining notes are on the crystal's structure and ground state.", "The gap in r²SCAN+rVV10 is typically 20 to 30% too narrow, by our tests."], "values": {"refractive_index_at_long_wavelengths": 2.28, "electronic_permittivity": 5.2, "refractive_index_at_589_nm": 2.4, "refractive_index_at_589_nm_by_polarisation": {"along b": 2.35, "at 18° from a": 2.38, "at 57° from c": 2.48}, "birefringence_at_long_wavelengths": 0.099, "birefringence_at_589_nm": 0.13, "abbe_number": null, "onset_of_direct_absorption_at_1_per_μm_eV": 3.35, "onset_above_band_gap_eV": 0.98, "onset_of_direct_absorption_at_10_per_μm_eV": 3.84, "direct_absorption_at_589_nm_per_μm": 0, "efficiency_of_an_ideal_solar_cell_0.5_μm_thick_by_direct_absorption_percent": 3.1}, "structure": {"cell": {"a": 8.335, "b": 9.356, "c": 6.422, "beta": 128.53}, "sites": [["Li", "4b", 0, 0.2282, 0], ["Ba", "2a", 0.4902, 0, 0.5277], ["Ge", "2a", 0.9379, 0, 0.46], ["Te", "2a", 0.3093, 0, 0.8905], ["S", "2a", 0.9265, 0, 0.105], ["S", "4b", 0.2931, 0.3063, 0.4779]], "relaxed_in": "r²SCAN+rVV10", "starting_structure": "a calculated one from the Open Quantum Materials Database"}, "ground_state": {"method": "r²SCAN+rVV10", "program": "dft", "energy_above_hull_meV_per_atom": 31, "magnetic_order": "none"}, "notes_on_the_results": {"notes": ["Every transition is moved up by 0.58 eV, which makes the least direct gap 2.38 eV, as in HSE06. That is also its band gap.", "The transition across r²SCAN+rVV10's least direct gap, at the zone-boundary point k = (1, 0, −0.5), is weak: its Kane energy 2|p|²/m is 0.05 eV, as a mean over polarisations. The first transition at that point whose mean Kane energy is 1 eV or more lies 2.30 eV higher.", "Direct absorption that is under 1 per μm, but can still matter in a thick piece, begins at the least direct gap of 2.38 eV.", "Some polarisation reaches 1 per μm at 3.23 eV, and at 3.43 eV all of them do, a spread of 0.19 eV. The first polarisation lies at 17° from c and the last along b, 90° apart.", "Up to 9 eV, the mean ε₂, smoothed by 0.1 eV, has a peak of 10 at 6.6 eV.", "The mean index rises by 0.1010 from 656 to 486 nm, for an Abbe number of 13.9, which doesn't count, since the crystal absorbs at or near those wavelengths.", "Sunlight (AM1.5G) offers 7.8 mA/cm² above the band gap of 2.38 eV, of which a film 500 nm thick on a mirror, with no reflection at its front, absorbs 1.7. With only the radiative loss of a perfect absorber with that gap, a film's efficiency would be 3.1%."]}, "run_times": {"this_property": ["HSE06 single point with band energies (8 atoms, 48 k-points, bands at 1 k-point): 18 s on 16 vCPUs (Intel Xeon).", "r²SCAN+rVV10 single point with independent-particle optics (8 atoms, 90 k-points, 74 bands, k·p interpolation between the k-points): 58 s on 4 vCPUs (Intel Xeon).", "r²SCAN+rVV10 single point with independent-particle optics (8 atoms, 90 k-points, 1 k-point for the optics, 20 empty bands): 39 s on 4 vCPUs (Intel Xeon).", "Together these used 11 vCPU-minutes."]}}